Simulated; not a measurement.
{"formula": "C10H28Cl4P4Si", "space_group": "P-1", "property": "electric field gradients and quadrupole couplings", "method": {"name": "r²SCAN+rVV10", "program": "dft", "known_error": "In our tests on 74 crystals, 83 quadrupole couplings of various elements lay typically 10% from the measured ones, and within 25% four times in five, though small ones can be far off."}, "notes": ["The gradients are for atoms at rest. Vzz is the tensor's principal value of largest size. A coupling is the size of eQVzz/h, for the isotope's tabulated quadrupole moment Q (Stone, IAEA, INDC(NDS)-0833, 2021). A site's number counts its element's sites in the structure's order.", "Our tests had no ²H. Where water or a CH₃, NH₃ or NH₄ group turns, a measured coupling is an average, and can be far smaller.", "The remaining notes are on the crystal's structure and ground state.", "In a crystal of molecules, the gap in r²SCAN+rVV10 was typically 35 to 45% narrower than by G₀W₀ in our tests."], "caution": "Some of these results are doubtful; see the notes after them.", "structure": {"cell": {"a": 6.585, "b": 8.539, "c": 8.982, "alpha": 89.91, "beta": 89.89, "gamma": 92.82}, "sites": [["Si", "1a", 0, 0, 0], ["C", "2i", -0.0193, 0.3613, 0.1754], ["C", "2i", 0.1863, 0.3405, 0.5517], ["C", "2i", 0.2753, 0.1573, 0.3009], ["C", "2i", 0.3536, 0.315, 0.0209], ["C", "2i", 0.4289, 0.7799, 0.4784], ["P", "2i", 0.1568, 0.2126, 0.1282], ["P", "2i", 0.3872, 0.3253, 0.411], ["H", "2i", 0.0462, 0.3771, 0.5006], ["H", "2i", 0.099, 0.6047, 0.9248], ["H", "2i", 0.0659, 0.463, 0.2215], ["H", "2i", 0.1308, 0.685, 0.7442], ["H", "2i", 0.1553, 0.2295, 0.6101], ["H", "2i", 0.1658, 0.0848, 0.366], ["H", "2i", 0.2367, 0.4295, 0.6326], ["H", "2i", 0.293, 0.3453, 0.9123], ["H", "2i", 0.3113, 0.825, 0.5503], ["H", "2i", 0.3572, 0.6979, 0.3991], ["H", "2i", 0.3977, 0.0826, 0.2682], ["H", "2i", 0.4032, 0.4207, 0.0816], ["H", "2i", 0.4813, 0.2401, 0.0047], ["H", "2i", 0.4973, 0.1231, 0.5837], ["Cl", "2i", 0.1489, 0.8247, 0.1426], ["Cl", "2i", 0.2549, 0.9942, 0.8356]], "relaxed_in": "r²SCAN+rVV10", "starting_structure": "a calculated one from the Materials Project"}, "values": {"sites": {"Si": {"Vzz_1e21_V_per_m2": -4.18, "asymmetry": 0.07}, "C1": {"Vzz_1e21_V_per_m2": 1.01, "asymmetry": 0.19}, "C2": {"Vzz_1e21_V_per_m2": 0.62, "asymmetry": 0.69}, "C3": {"Vzz_1e21_V_per_m2": 0.87, "asymmetry": 0.82}, "C4": {"Vzz_1e21_V_per_m2": 1.08, "asymmetry": 0.4}, "C5": {"Vzz_1e21_V_per_m2": 0.65, "asymmetry": 0.38}, "P1": {"Vzz_1e21_V_per_m2": -4.45, "asymmetry": 0.12}, "P2": {"Vzz_1e21_V_per_m2": -13.3, "asymmetry": 0.27}, "H1": {"Vzz_1e21_V_per_m2": 2.86, "asymmetry": 0.0, "isotope": "2H", "quadrupole_coupling_size_MHz": 0.198, "highest_NQR_line_MHz": 0.149}, "H2": {"Vzz_1e21_V_per_m2": 2.83, "asymmetry": 0.01, "isotope": "2H", "quadrupole_coupling_size_MHz": 0.195, "highest_NQR_line_MHz": 0.147}, "H3": {"Vzz_1e21_V_per_m2": 2.75, "asymmetry": 0.01, "isotope": "2H", "quadrupole_coupling_size_MHz": 0.19, "highest_NQR_line_MHz": 0.143}, "H4": {"Vzz_1e21_V_per_m2": 2.85, "asymmetry": 0.01, "isotope": "2H", "quadrupole_coupling_size_MHz": 0.197, "highest_NQR_line_MHz": 0.148}, "H5": {"Vzz_1e21_V_per_m2": 2.74, "asymmetry": 0.0, "isotope": "2H", "quadrupole_coupling_size_MHz": 0.189, "highest_NQR_line_MHz": 0.142}, "H6": {"Vzz_1e21_V_per_m2": 2.76, "asymmetry": 0.02, "isotope": "2H", "quadrupole_coupling_size_MHz": 0.191, "highest_NQR_line_MHz": 0.144}, "H7": {"Vzz_1e21_V_per_m2": 2.82, "asymmetry": 0.0, "isotope": "2H", "quadrupole_coupling_size_MHz": 0.195, "highest_NQR_line_MHz": 0.146}, "H8": {"Vzz_1e21_V_per_m2": 2.82, "asymmetry": 0.01, "isotope": "2H", "quadrupole_coupling_size_MHz": 0.195, "highest_NQR_line_MHz": 0.147}, "H9": {"Vzz_1e21_V_per_m2": 2.82, "asymmetry": 0.01, "isotope": "2H", "quadrupole_coupling_size_MHz": 0.195, "highest_NQR_line_MHz": 0.147}, "H10": {"Vzz_1e21_V_per_m2": 2.81, "asymmetry": 0.0, "isotope": "2H", "quadrupole_coupling_size_MHz": 0.194, "highest_NQR_line_MHz": 0.146}, "H11": {"Vzz_1e21_V_per_m2": 2.72, "asymmetry": 0.02, "isotope": "2H", "quadrupole_coupling_size_MHz": 0.188, "highest_NQR_line_MHz": 0.142}, "H12": {"Vzz_1e21_V_per_m2": 2.78, "asymmetry": 0.02, "isotope": "2H", "quadrupole_coupling_size_MHz": 0.192, "highest_NQR_line_MHz": 0.145}, "H13": {"Vzz_1e21_V_per_m2": 2.72, "asymmetry": 0.01, "isotope": "2H", "quadrupole_coupling_size_MHz": 0.188, "highest_NQR_line_MHz": 0.142}, "H14": {"Vzz_1e21_V_per_m2": 2.82, "asymmetry": 0.01, "isotope": "2H", "quadrupole_coupling_size_MHz": 0.195, "highest_NQR_line_MHz": 0.146}, "Cl1": {"Vzz_1e21_V_per_m2": 17.5, "asymmetry": 0.23, "Vzz_axis": "towards a neighbouring Si", "isotope": "35Cl", "quadrupole_coupling_size_MHz": 34.5, "highest_NQR_line_MHz": 17.4}, "Cl2": {"Vzz_1e21_V_per_m2": 17.3, "asymmetry": 0.22, "Vzz_axis": "towards a neighbouring Si", "isotope": "35Cl", "quadrupole_coupling_size_MHz": 34.1, "highest_NQR_line_MHz": 17.2}}}, "ground_state": {"method": "r²SCAN+rVV10", "program": "dft", "energy_above_hull_meV_per_atom": 34, "magnetic_order": "none"}, "notes_on_the_results": {"notes": ["By Löwdin's projections, Cl1's p orbital along the axis of Vzz holds 1.62 electrons, and the two across it 1.94 each on average; Cl2's p orbital along the axis of Vzz holds 1.62 electrons, and the two across it 1.94 each on average. These counts move charge from anions to cations, so they compare only between sites with like neighbours, and to about 0.03 electron. In our tests such counts followed large changes of a gradient, but not always those of about 10%.", "Where the asymmetry is near 1, Vzz's sign and axis say little."]}, "run_times": {"this_property": ["r²SCAN+rVV10 single point with electric field gradients (47 atoms, 90 k-points): 33 s on 16 vCPUs (Intel Xeon).", "r²SCAN+rVV10 single point (47 atoms, 90 k-points): 16 s on 16 vCPUs (AMD EPYC).", "Together these used 13 vCPU-minutes."]}}